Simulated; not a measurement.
{"formula": "C10H7F3O3", "space_group": "P-1", "property": "electric field gradients and quadrupole couplings", "method": {"name": "r²SCAN+rVV10", "program": "dft", "known_error": "In our tests on 74 crystals, 83 quadrupole couplings of various elements lay typically 10% from the measured ones, and within 25% four times in five, though small ones can be far off."}, "notes": ["The gradients are for atoms at rest. Vzz is the tensor's principal value of largest size. A coupling is the size of eQVzz/h, for the isotope's tabulated quadrupole moment Q (Stone, IAEA, INDC(NDS)-0833, 2021). A site's number counts its element's sites in the structure's order.", "Our tests had no ²H. Where water or a CH₃, NH₃ or NH₄ group turns, a measured coupling is an average, and can be far smaller.", "The remaining notes are on the crystal's structure and ground state.", "In a crystal of molecules, the gap in r²SCAN+rVV10 was typically 35 to 45% narrower than by G₀W₀ in our tests."], "caution": "Some of these results are doubtful; see the notes after them.", "values": {"sites": {"C1": {"Vzz_1e21_V_per_m2": 0.86, "asymmetry": 0.84}, "C2": {"Vzz_1e21_V_per_m2": 2.81, "asymmetry": 0.07}, "C3": {"Vzz_1e21_V_per_m2": 1.45, "asymmetry": 0.47}, "C4": {"Vzz_1e21_V_per_m2": -3.9, "asymmetry": 0.17}, "C5": {"Vzz_1e21_V_per_m2": 3.67, "asymmetry": 0.05}, "C6": {"Vzz_1e21_V_per_m2": 3.54, "asymmetry": 0.23}, "C7": {"Vzz_1e21_V_per_m2": 4.85, "asymmetry": 0.24}, "C8": {"Vzz_1e21_V_per_m2": 3.04, "asymmetry": 0.96}, "C9": {"Vzz_1e21_V_per_m2": 2.34, "asymmetry": 0.28}, "C10": {"Vzz_1e21_V_per_m2": -4.36, "asymmetry": 0.01}, "H1": {"Vzz_1e21_V_per_m2": 2.65, "asymmetry": 0.03, "isotope": "2H", "quadrupole_coupling_size_MHz": 0.183, "highest_NQR_line_MHz": 0.139}, "H2": {"Vzz_1e21_V_per_m2": 2.66, "asymmetry": 0.04, "isotope": "2H", "quadrupole_coupling_size_MHz": 0.184, "highest_NQR_line_MHz": 0.14}, "H3": {"Vzz_1e21_V_per_m2": 2.89, "asymmetry": 0.07, "isotope": "2H", "quadrupole_coupling_size_MHz": 0.2, "highest_NQR_line_MHz": 0.153}, "H4": {"Vzz_1e21_V_per_m2": 2.87, "asymmetry": 0.05, "isotope": "2H", "quadrupole_coupling_size_MHz": 0.198, "highest_NQR_line_MHz": 0.151}, "H5": {"Vzz_1e21_V_per_m2": 2.87, "asymmetry": 0.04, "isotope": "2H", "quadrupole_coupling_size_MHz": 0.198, "highest_NQR_line_MHz": 0.151}, "H6": {"Vzz_1e21_V_per_m2": 3.05, "asymmetry": 0.18, "isotope": "2H", "quadrupole_coupling_size_MHz": 0.211, "highest_NQR_line_MHz": 0.168}, "H7": {"Vzz_1e21_V_per_m2": 2.87, "asymmetry": 0.07, "isotope": "2H", "quadrupole_coupling_size_MHz": 0.199, "highest_NQR_line_MHz": 0.153}, "O1": {"Vzz_1e21_V_per_m2": 16.2, "asymmetry": 0.9, "Vzz_axis": "at 49° to the line to its nearest atom, an H", "isotope": "17O", "quadrupole_coupling_size_MHz": 10.0, "highest_NQR_line_MHz": 2.7}, "O2": {"Vzz_1e21_V_per_m2": 17.2, "asymmetry": 0.82, "Vzz_axis": "at 32° to its shortest bond (to C)", "isotope": "17O", "quadrupole_coupling_size_MHz": 10.6, "highest_NQR_line_MHz": 2.9}, "O3": {"Vzz_1e21_V_per_m2": -16.5, "asymmetry": 0.09, "Vzz_axis": "at 87° to its shortest bond (to C)", "isotope": "17O", "quadrupole_coupling_size_MHz": 10.2, "highest_NQR_line_MHz": 3.05}, "F1": {"Vzz_1e21_V_per_m2": 27.1, "asymmetry": 0.03}, "F2": {"Vzz_1e21_V_per_m2": 27.1, "asymmetry": 0.04}, "F3": {"Vzz_1e21_V_per_m2": 27.1, "asymmetry": 0.01}}}, "structure": {"cell": {"a": 5.859, "b": 8.455, "c": 10.071, "alpha": 66.24, "beta": 78.2, "gamma": 78.21}, "sites": [["C", "2i", 0.0389, 0.2193, 0.3131], ["C", "2i", 0.0818, 0.2116, 0.8215], ["C", "2i", 0.0701, 0.2056, 0.0648], ["C", "2i", 0.1623, 0.7096, 0.9402], ["C", "2i", 0.1494, 0.7035, 0.1812], ["C", "2i", 0.1901, 0.1669, 0.9436], ["C", "2i", 0.1818, 0.1604, 0.1945], ["C", "2i", 0.2219, 0.773, 0.6859], ["C", "2i", 0.2721, 0.6638, 0.0628], ["C", "2i", 0.3695, 0.681, 0.5855], ["H", "2i", 0.0772, 0.3506, 0.2884], ["H", "2i", 0.0933, 0.1339, 0.4192], ["H", "2i", 0.1744, 0.1804, 0.7288], ["H", "2i", 0.2364, 0.6695, 0.276], ["H", "2i", 0.369, 0.1011, 0.9476], ["H", "2i", 0.4252, 0.9337, 0.675], ["H", "2i", 0.4526, 0.601, 0.0637], ["O", "2i", 0.2778, 0.9399, 0.6384], ["O", "2i", 0.2906, 0.6674, 0.8266], ["O", "2i", 0.3835, 0.0847, 0.2059], ["F", "2i", 0.3152, 0.7663, 0.449], ["F", "2i", 0.331, 0.5154, 0.6297], ["F", "2i", 0.3995, 0.3203, 0.4202]], "relaxed_in": "r²SCAN+rVV10", "starting_structure": "a measured one from the Crystallography Open Database"}, "ground_state": {"method": "r²SCAN+rVV10", "program": "dft", "energy_above_hull_meV_per_atom": 261, "magnetic_order": "none"}, "notes_on_the_results": {"notes": ["By Löwdin's projections, O1's p orbital along the axis of Vzz holds 1.32 electrons, and the two across it 1.79 each on average; O2's p orbital along the axis of Vzz holds 1.26 electrons, and the two across it 1.73 each on average; O3's p orbital along the axis of Vzz holds 1.84 electrons, and the two across it 1.45 each on average. These counts move charge from anions to cations, so they compare only between sites with like neighbours, and to about 0.03 electron. In our tests such counts followed large changes of a gradient, but not always those of about 10%.", "Where the asymmetry is near 1, Vzz's sign and axis say little."]}, "run_times": {"this_property": ["r²SCAN+rVV10 single point with electric field gradients (46 atoms, 96 k-points): 21 s on 16 vCPUs (AMD EPYC).", "r²SCAN+rVV10 single point (46 atoms, 96 k-points): 36 s on 16 vCPUs (AMD EPYC).", "Together these used 15 vCPU-minutes."]}}